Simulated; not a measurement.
{"formula": "LiMnH4P4O14", "space_group": "P-1", "property": "orbital make-up of the electronic states", "method": {"name": "r²SCAN+U+rVV10 (U = 1.7 eV on Mn), with Löwdin's projections of the states", "program": "our DFT code", "known_error": "In our tests on eleven compounds of Cr to Ni, VASP's U, which acts on other orbitals than our DFT code's, gave the d states 1 to 9 points more of the valence edge, in one made the lowest empty state another band's, and moved the d states' centre up by up to 0.4 eV and the anion's p down by up to 0.6 in the five where those were compared, while another choice of orbitals often changes a share by 10 to 60% of itself."}, "notes": ["Our DFT code projects the states on free atoms' orbitals, made orthogonal by Löwdin's method, and our own script averages over energy, so counts and shares are approximate.", "A shell's centre is the mean energy of the middle 80% of its filled states, over all its element's atoms, and its marks are the means around their 10% and 90% points. Its count includes its share of the bonds, so a formally empty shell has one too.", "What a shell has below the lowest energy that is counted, as in the 2s bands of N, O and F, is left out, so its count can be short.", "Energies are from the valence-band top, and states are counted down to −12 eV. A shell may have gaps between its marks, so its centre is a mean and needn't be a level. Weight in a distant band can pull a mark far out, and the centre too.", "The U lowers the filled states of the shell that it acts on and raises the empty ones, so these figures depend on its size.", "The shares of the highest filled and the lowest empty state are means over any states that are degenerate with them. Those within 0.3 eV can differ, since a flatter band nearby can outweigh that state.", "The rest of the states lies in shells that aren't named, such as most elements' outer s, or in no orbital, as between the atoms. Most metals' empty p shells aren't projected on, so their neighbours' counts and shares take in part of that weight.", "The remaining notes are on the crystal's structure and ground state.", "In our tests on oxides, the gap in r²SCAN with a U missed measured ones by 0.5 eV on average, and was about as often too wide as too narrow.", "r²SCAN+U+rVV10 can choose the wrong magnetic order, or give one to a crystal that really has none."], "caution": "The crystal's structure or ground state is in some doubt; see the notes after the results.", "values": {"filled_shells": {"Mn 3d": {"electrons_per_atom": 4.8, "centre_eV": -3.27, "lower_mark_eV": -6.0, "upper_mark_eV": -0.6}, "H 1s": {"electrons_per_atom": 0.4, "centre_eV": -7.73, "lower_mark_eV": -9.7, "upper_mark_eV": -4.7}, "P 3p": {"electrons_per_atom": 1.1, "centre_eV": -5.93, "lower_mark_eV": -9.6, "upper_mark_eV": -2.5}, "O 2p": {"electrons_per_atom": 5.0, "centre_eV": -3.45, "lower_mark_eV": -7.7, "upper_mark_eV": -1.0}}, "shares_within_0.3_eV_of_the_valence_band_top_percent": {"O 2p": 54, "Mn 3d": 40, "P 3p": 1, "the rest": 5}, "shares_within_0.3_eV_of_the_conduction_band_bottom_percent": {"Mn 3d": 58, "O 2p": 29, "P 3p": 2, "the rest": 10}, "shares_of_the_highest_filled_state_percent": {"O 2p": 54, "Mn 3d": 40, "P 3p": 1, "the rest": 5}, "shares_of_the_lowest_empty_state_percent": {"Mn 3d": 59, "O 2p": 28, "P 3p": 2, "the rest": 10}}, "structure": {"cell": {"a": 5.317, "b": 6.747, "c": 7.509, "alpha": 85.64, "beta": 100.93, "gamma": 109.61}, "sites": [["Li", "1a", 0, 0, 0], ["Mn", "1e", 0.5, 0.5, 0], ["H", "2i", 0.1361, 0.1846, 0.4482], ["H", "2i", 0.3844, 0.0594, 0.3296], ["P", "2i", 0.0344, 0.6572, 0.7743], ["P", "2i", 0.4126, 0.7522, 0.3134], ["O", "2i", 0.0521, 0.819, 0.6152], ["O", "2i", 0.1056, 0.2993, 0.0833], ["O", "2i", 0.1351, 0.5654, 0.3137], ["O", "2i", 0.3203, 0.6573, 0.8381], ["O", "2i", 0.3135, 0.9422, 0.2398], ["O", "2i", 0.4367, 0.2157, 0.4963], ["O", "2i", 0.4315, 0.295, 0.8179]], "relaxed_in": "r²SCAN+U+rVV10 (U = 1.7 eV on Mn)", "starting_structure": "a calculated one from the Materials Project"}, "ground_state": {"method": "r²SCAN+U+rVV10", "program": "our DFT code", "energy_above_hull_meV_per_atom": 13, "magnetic_order": "antiferromagnetic"}, "notes_on_the_results": {"notes": ["The remaining notes are on the crystal's structure and ground state.", "The crystal's relaxation moved far from the starting structure.", "The electrons with a U may settle in several states, and this is the lowest that a search found in this cell."]}, "run_times": {"this_property": ["Our DFT code, r²SCAN+U+rVV10 single point with density of states (48 atoms, 48 k-points, 432-point k-mesh for the density of states, spin-polarised): 4.4 min on 16 vCPUs (Intel Xeon)."]}}